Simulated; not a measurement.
{"formula": "Cs2Np2O7", "space_group": "C2/m", "property": "magnetic ground state among collinear orders", "method": {"name": "r²SCAN+U (U = 1 eV on Np)", "program": "dft", "known_error": "Our tests don't give its error for the magnetic order of a compound of Np or Pu, and it can choose the wrong order, or give one to a crystal that really has none."}, "notes": ["The moments are spins alone, and a site's is that within a sphere whose radius is about 0.4 of its atom's shortest bond.", "A label such as O2 counts that element's sites, in the structure's order.", "The values with spin–orbit coupling rest on a further run, with no atom moved and the spins started along c. All the others leave it out. A small change in an actinide's spin doesn't show that the coupling matters little.", "The moments on neptunium are the spins alone, without the orbital moment, which opposes the spin and is usually as large or larger. The real moments on neptunium, and their order, may be quite different, or they may vanish.", "With spin–orbit coupling a gap in r²SCAN+U is usually too narrow, so it needn't be nearer the real one than the gap without."], "caution": "Some of these results are doubtful; see the notes after them.", "structure": {"cell": {"a": 14.333, "b": 4.38, "c": 7.437, "beta": 113.66}, "sites": [["Cs", "4i", 0.4011, 0, 0.599], ["Np", "4i", 0.149, 0, 0.9914], ["O", "2a", 0, 0, 0], ["O", "4i", 0.0927, 0, 0.7237], ["O", "4i", 0.2036, 0, 0.2588], ["O", "4i", 0.3112, 0, 0.0032]], "relaxed_in": "r²SCAN+U (U = 1 eV on Np)", "starting_structure": "a guess, made by putting other elements into another crystal's structure, and relaxing or resizing it with learned potentials"}, "values": {"magnetic_order": "antiferromagnetic", "kind_of_order_is_decided_in_this_method": true, "net_moment_μB_per_formula_unit": 0.0, "site_moments_μB": {"Np": [0.86, -0.86], "O2": [0.04, -0.04], "O3": [0.04, -0.04]}, "with_spin_orbit": {"sizes_of_spin_moments_μB": {"Np": 0.8}}, "without_it_on_the_same_k_points": {"sizes_of_spin_moments_μB": {"Np": 0.86}}, "list_of_orders": [{"order": "the ground state's order (spins opposed in all of the Np–Np pairs at 3.59 Å, all at 4.32 Å, none at 4.38 Å and all at 6.83 Å)", "energy_meV_per_magnetic_atom": -6.2}, {"order": "spins opposed in all of the Np–Np pairs at 3.59 Å, all at 4.32 Å, none at 4.38 Å and none at 6.83 Å", "energy_meV_per_magnetic_atom": -6.2}, {"order": "spins opposed in half of the Np–Np pairs at 3.59 Å, all at 4.32 Å, all at 4.38 Å and all at 6.83 Å", "energy_meV_per_magnetic_atom": -4.8}, {"order": "spins opposed in half of the Np–Np pairs at 3.59 Å, all at 4.32 Å, all at 4.38 Å and none at 6.83 Å", "energy_meV_per_magnetic_atom": -4.8}, {"order": "parallel spins", "energy_meV_per_magnetic_atom": 0}]}, "ground_state": {"method": "r²SCAN+U", "program": "dft", "energy_above_hull_meV_per_atom": 0}, "notes_on_the_results": {"notes": ["By their coarse meshes of k-points, the list's energies can be several meV off.", "Spins are opposed in all of the Np–Np pairs at 3.59 Å and in all at 4.32 Å. The spins form alternating (100) layers, 2.6 to 3.9 Å apart. The pairs that O bridges at over 140° are Np–O–Np at 4.32 Å (180°), all opposed; and Np–O–Np at 4.38 Å (152°), all parallel.", "This is the lowest state found from 13 collinear starts. The list's distances and energies, per Np, are from rougher runs with fewer k-points, on the structure relaxed from parallel spins. With the full k-points, and relaxed only where that promised a gain, this state lies 6.2 meV per Np below parallel spins. Relaxing this order promised next to no gain, so its structure is the one to which the parallel start relaxed. The list leaves out further states, from −3.3 up.", "The electrons with a U may settle in several states, and this is the lowest that a search found in this cell."]}}